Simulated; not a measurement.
{"material": "amorphous Zn₇₉Si₂₁ oxide", "nominal_atomic_percent": {"O": 54.75, "Si": 9.5, "Zn": 35.75}, "how_its_cells_were_made": "The learned potential PET-MAD-S 1.6 cooled 6 melts of about 100 atoms (starting temperature 3500 to 4100 K) at 77 to 90 K/ps, with its pressure corrected to DFT's, to 45% of their starting temperature, and then to 300 K in a few ps. VASP, in r²SCAN+rVV10 without spin, then relaxed each glass's atoms and volume at 0 K. Springs kept the hot anions from pairing. So fast a quench leaves more disorder than a real glass has, and the composition may really crystallise or unmix.", "cells": 6, "density": {"method": "The volume that VASP's r²SCAN+rVV10 gave after the learned potential's quench.", "known_error": "It was 4% from the measured density (root mean square) in 45 oxide glasses and dense films.", "g_per_cm3": 4.71}, "thermal_conductivity": {"method": "Calculated by the harmonic theory of Allen and Feldman, in r²SCAN+rVV10 without spin, by our plane-wave PAW DFT code. That relaxed each cell's atoms again at its volume, to 0.003 eV/Å, and found its force constants by perturbation theory, at 500 eV and Γ. They were interpolated to 4×4×4 wavevectors, with the long-ranged forces of the Born charges. A mode's diffusivity sums its couplings to the others by the heat flux, and we gave that sum's delta function a Gaussian's standard deviation of 1 to 1.1 meV, which is four spacings of the lower half of the modes. The modes have Bose–Einstein statistics, and the structure is frozen at every temperature. Anharmonicity, the long free paths of sound waves, any electrons' heat and a film's interfaces are left out.", "known_error": "It usually reads low, and it failed its check on films. For about 55 bulk oxide glasses at room temperature, it gave a median 0.8 of the measured value, and 0.65 to 1.1 for eight in ten. About a quarter of those were measured as diffusivities, which we multiplied by our own heat capacities. For 19 oxide and nitride films the median was 0.8 too, but that range was 0.5 to 1.6, and it predicted the changes between one laboratory's films no better than assuming none. In–Zn and In–Ga–Zn oxides read 0.45 to 0.75, and no oxide of Hf or Zr could be checked. Other temperatures are nearly unchecked, and the cold values can be much lower still, as Si₃N₄'s was at 100 K.", "numerical_tests": "In tests on three to fourteen oxide cells each, other k-points, a higher cutoff or HSE06 moved the value at 300 K by under 2%. Twice the atoms moved Al₂O₃'s by 2%, and SiO₂'s by −1 ± 8%. VASP's force constants, with our own sum, agreed within 3% in two cells.", "cautions": ["Some of these results are doubtful; see the notes after them."], "at_300_k_w_per_m_k": 0.674, "its_standard_error_over_the_cells": 0.01, "by_cell_at_300_k_w_per_m_k": {"1": 0.668, "2": 0.672, "3": 0.666, "4": 0.722, "5": 0.651, "6": 0.666}, "thermal_diffusivity_at_300_k_mm2_per_s": 0.268, "by_temperature_w_per_m_k": {"100 K": 0.421, "150 K": 0.528, "200 K": 0.596, "250 K": 0.642, "300 K": 0.674, "400 K": 0.715, "500 K": 0.739, "600 K": 0.754}, "notes_on_the_results": {"cautions": ["In cell 5, some interpolated modes away from Γ are imaginary, and are left out."]}}, "minimum_thermal_conductivity": {"method": "Cahill and Pohl's formula, for comparison, with the speeds of sound from Voigt's averages of VASP's r²SCAN+rVV10 elastic constants. For those a learned potential proposed how the ions follow a strain.", "known_error": "For about 75 oxides and nitrides, the value at 300 K was a median 1.0 times the measured one, and 0.7 to 1.6 for eight in ten. Such cells' Young's moduli average about a fifth under the measured ones, so the speeds are probably a tenth low.", "longitudinal_and_transverse_speeds_km_per_s": [5.11, 2.57], "at_300_k_w_per_m_k": 0.95, "at_high_temperature_w_per_m_k": 1.1}, "thermodynamics": {"method": "Our harmonic sums over the same r²SCAN+rVV10 modes of our DFT code, at constant volume.", "known_error": "They weren't checked against measurements. They leave out anharmonicity, expansion, the glass transition and the configurational entropy.", "heat_capacity_j_per_g_k": {"100 K": 0.249, "150 K": 0.351, "200 K": 0.429, "250 K": 0.489, "300 K": 0.534, "400 K": 0.594, "500 K": 0.631, "600 K": 0.654}, "vibrational_entropy_at_300_k_j_per_k_and_mole_of_atoms": 21.2, "zero_point_energy_mev_per_atom": 70.4}, "vibrations": {"method": "Our sums over the same harmonic r²SCAN+rVV10 modes and Allen–Feldman diffusivities of our DFT code, with the cells pooled. A participation ratio is 1 where all atoms share a mode's energy equally.", "known_error": "They weren't checked against measurements. In four cells of various glasses, VASP's wavenumbers agreed within about 5 cm⁻¹ (root mean square). So small a cell describes the lowest band poorly, and overstates a localised mode's participation ratio.", "columns": ["per cent of the modes", "their mean diffusivity in mm²/s", "per cent of the conductivity at 300 K", "their mean participation ratio at Γ", "per cent of the infrared intensity at Γ, by the Born charges of every cell"], "by_wavenumber_per_cm": {"0 to 100": [11.9, 0.473, 27.8, 0.28, 1.2], "100 to 200": [22.1, 0.358, 38.0, 0.36, 4.9], "200 to 300": [13.8, 0.226, 14.0, 0.36, 8.5], "300 to 400": [10.9, 0.141, 6.1, 0.26, 10.9], "400 to 500": [11.7, 0.148, 6.0, 0.24, 16.2], "500 to 600": [11.4, 0.166, 5.5, 0.22, 14.2], "600 to 700": [5.6, 0.083, 1.2, 0.1, 4.7], "700 to 800": [1.0, 0.016, 0.0, 0.04, 1.5], "800 to 900": [4.5, 0.058, 0.4, 0.08, 14.2], "900 to 1000": [5.4, 0.131, 0.8, 0.1, 17.7], "1000 to 1100": [1.6, 0.129, 0.2, 0.06, 5.5], "1100 to 1200": [0.1, 0.045, 0.0, 0.02, 0.5]}}, "dielectric_response": {"method": "Perturbation theory in r²SCAN+rVV10 by our DFT code, on a shifted 2×2×2 mesh, with the ions' part from the harmonic modes at Γ. One soft mode can dominate that part in a cell, so these are medians over every cell.", "known_error": "These weren't themselves checked against measurements. In 356 oxide cells both constants were a median 2% above those of a method in VASP, whose static constant erred by about 25% against measured oxides. That one was 1.6 to 1.8 times too high for five of nine films with much La or Zr, and only 0.4 to 0.6 of the four highest measured constants, those of Nb₂O₅, SrTa₂O₆, LaLuO₃ and a bismuth borate.", "electronic_dielectric_constant": 3.45, "static_dielectric_constant": 10.7, "mean_born_charges_e": {"O": -1.89, "Si": 3.15, "Zn": 2.06}}, "run_times": ["r²SCAN+rVV10 relaxation, perturbation theory with a field and Allen–Feldman sums in our DFT code, 6 runs (97 to 102 atoms): 420 to 608 s each on 16 vCPUs (AMD EPYC)."]}